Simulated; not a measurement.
{"formula": "K3Zn2F7", "space_group": "I4/mmm", "property": "point defect", "of": {"defect": "Zn vacancy"}, "method": {"name": "r²SCAN supercell at one k-point, searched from several starting structures in PBEsol, corrected for its size, and set against HSE06's band edges", "program": "VASP 6.6.1, with our DFT code for the band edges and the permittivity, and pydefect 0.10.1 for the correction", "known_error": "This sort of defect wasn't checked systematically, but donors' levels deeper than 0.1 eV were 0.4 eV from measured ones on average, and anion vacancies' 0.6 eV, and localised holes were up to 0.8 eV too deep; formation energies were 0.5 eV off for Schottky and Frenkel pairs, nearly all in halides, and a like calculation of neutral oxygen vacancies was 0.8 eV off."}, "notes": ["Charges from +2 to −2 were calculated, in a supercell of 108 atoms whose images lie 12.1 Å apart. There, at one mean-value k-point, away from Γ, VASP relaxed 26 defect structures with PBEsol, and then, with r²SCAN, the best at each charge that the defect held. A relaxation stops, often at its first step in the second functional, once it is predicted to gain under 4 meV more in the first or 8 meV in the second, and that gain is counted. One that runs out of steps may have up to 50 meV left. The size correction (after Kumagai and Oba) uses a static permittivity of 5.9 to 8.2 by axis.", "The remaining notes are on the crystal's structure and ground state.", "The gap of a halide in r²SCAN is typically 25 to 35% too narrow, by our tests."], "caution": "Some of these results are doubtful; see the notes after them.", "structure": {"cell": {"a": 4.05, "c": 21.085}, "sites": [["K", "2a", 0, 0, 0], ["K", "4e", 0, 0, 0.1844], ["Zn", "4e", 0, 0, 0.4035], ["F", "2b", 0, 0, 0.5], ["F", "4e", 0, 0, 0.3083], ["F", "8g", 0, 0.5, 0.0949]], "relaxed_in": "r²SCAN", "starting_structure": "a measured one from the Crystallography Open Database"}, "values": {"host_band_gap_eV": 6.63, "stable_charges": [0, -1, -2], "further_charges_may_be_stable": true, "transition_levels": [{"charges": "0/-1", "above_valence_band_eV": null, "below_conduction_band_eV": null}, {"charges": "-1/-2", "above_valence_band_eV": 2.28, "below_conduction_band_eV": 4.35, "kind": "hole localised at the defect"}], "formation_energy_with_fermi_level_at_valence_band_top_eV": {"0": null, "-1": 2.98, "-2": 5.26}, "formation_energy_with_fermi_level_in_mid_gap_eV": -1.37, "growth_for_these_energies": {"favours_the_defect": "most", "chemical_potentials_from_elements_at_0_K_eV": {"Zn": -6.09}, "in_equilibrium_with": ["F₂ gas at 1000 K and 1 bar", "solid K₂ZnF₄ from the Materials Project"]}, "opposite_growth": {"chemical_potentials_from_elements_at_0_K_eV": {"Zn": 0.0}, "in_equilibrium_with": ["elemental Zn"], "adds_to_formation_energy_eV": 6.09}, "unpaired_electrons": {"-1": 1, "-2": 0}, "capture_of_a_carrier": {"charge_before": -1, "captures": "electron", "zero_phonon_line_eV": 4.35, "relaxation_energy_eV": 1.43, "mean_phonon_energy_meV": 60, "huang_rhys_factor": 23.7, "classical_barrier_to_nonradiative_capture_eV": 1.48, "emission_peak_if_radiative_eV": 2.91, "emission_width_at_300_K_eV": 0.76}}, "ground_state": {"method": "r²SCAN", "program": "our DFT code", "energy_above_hull_meV_per_atom": 0, "magnetic_order": "none"}, "notes_on_the_results": {"notes": ["Aligned by the mean electrostatic potential, HSE06's valence-band top lies 1.32 eV below r²SCAN's, and its conduction-band bottom 0.42 eV above r²SCAN's, whose gap is 4.89 eV with the supercell's settings. Unless it is said below, a deep level stays put while those edges move, so its depth changes by that edge's shift.", "The level (0/−1) isn't given: a further hole may well be held like the one before it, but this method can't show how deeply. At the level (−1/−2) the hole is localised on and around one Zn (one with 6 F neighbours). Its energy is taken from the orbital that it empties, in the distorted cell with that orbital filled, since r²SCAN would spread it out, and moves with the valence-band top from r²SCAN to HSE06. It isn't known whether the defect can turn positive.", "At a charge of −2, its 6 nearest F (at first 2.01 to 2.04 Å away) move by 0.1 to 0.4 Å outwards. At a charge of −1 the defect has the localised hole. 54% of its orbital is on one Zn, with 30% in all on two F nearby. The Zn's 6 bonds to F, of 1.90 to 2.06 Å, shorten by between 0.10 and 0.12 Å.", "At a charge of −1 the defect can capture an electron from the conduction-band bottom, which frees 4.35 eV. The atoms then move, by 2.3 amu^½ Å in mass-weighted distance, and give 1.43 eV to phonons, so the emission peaks at 2.91 eV. Of that relaxation, 0.48 eV is the correction for the cell's size, mostly for the ions' polarisation beyond it. The motion and its forces are only those within the cell. By the forces that set off that motion, the phonons' mean energy is 60 meV, and so the Huang–Rhys factor is 24. That makes the band 0.69 eV wide at half its height in the cold, and 0.76 eV at 300 K. The two states' parabolas cross 1.5 eV up, which is the classical barrier to capture without light. Any error in HSE06's gap passes into these energies. Stiff modes rule the phonons' mean energy, so the Huang–Rhys factor is a lower bound. In our tests in GaN, this method's emission peaks were 0.15 to 0.9 eV too low.", "At a charge of +2 at least one starting structure didn't settle, or rearranged the whole cell, and is left out. At a charge of 0 or above, the vacancy's holes can bond the anions around it in many ways. So further starting structures brought those anions together, or moved one towards the empty site. The most promising new structures, if any, were also relaxed in r²SCAN, and count where it finds them clearly lower. A still lower one isn't ruled out.", "These further numbers aren't settled. A state at a charge of 0 isn't counted, since this method can't put a further, loosely held hole on the same footing as the trapped first one. If it is counted, then by r²SCAN's own states, at +2, 0, −1 and −2, without the trapped one, (0/−1) lies 0.16 eV above the valence-band top. A carrier in a wide orbital is counted from its band edge there, and moves with it from r²SCAN to HSE06. The energy of so spread a hole depends on the cell. At its one k-point, the perfect crystal's highest filled level lies 0.15 eV below the valence-band top.", "By this method a hole also traps itself in the perfect crystal, by 0.93 eV, so no more than the rest of its depth binds it to the defect.", "These numbers aren't settled, and are only for information. With the Fermi level at the valence-band top, the formation energy came out at 2.73 eV or less at a charge of 0. A bound isn't a run's energy, but that of the next charge with a weakly bound carrier added.", "F₂ is taken as no richer than at 1000 K and 1 bar, and all else is at 0 K. With the Fermi level less than 4.00 eV below the conduction-band bottom its energy is below zero, so it would form until it had pushed the Fermi level back.", "HSE06 often makes so wide a gap too narrow, by a few tenths of an eV or, in the widest, by over 2 eV, so levels may lie further from one edge or both than is given, and one just inside the true gap may be missed. The edges' error also passes into the formation energies of charged states, and of those with a shallow or localised carrier."]}, "run_times": {"this_property": ["Our DFT code, r²SCAN single point (12 atoms, 64 k-points): 5 s on 4 vCPUs (Intel Xeon 6975P-C).", "Our DFT code, HSE06 single point with band energies (12 atoms, 49 k-points, bands at 2 k-points): 28 s on 16 vCPUs (AMD EPYC).", "Our DFT code, r²SCAN single point with band energies (12 atoms, 147 k-points, bands at 4 k-points): 5 s on 4 vCPUs (Intel Xeon 6975P-C).", "Our DFT code, r²SCAN DFPT Γ-point phonons, permittivity and Born charges with their ground state (12 atoms, 64 k-points, further k-points of its own for the field's response): 53 s on 4 vCPUs (Intel Xeon 6975P-C).", "pydefect, finite-size charge corrections, 27 runs: 2 to 4 s each on 4 vCPUs, summing to 71 s.", "Its runs, timed or not, include those on the perfect crystal, and any on an element, but not those behind its hull of competing phases."]}}